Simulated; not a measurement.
{"formula": "RhSbSe", "space_group": "P2_13", "property": "point defect", "of": {"defect": "Br on Se's site"}, "method": {"name": "r²SCAN supercell at one k-point, searched from several starting structures in PBEsol, corrected for its size, and set against HSE06's band edges", "program": "VASP 6.6.1, with our DFT code for the band edges and the permittivity, and pydefect 0.10.1 for the correction", "known_error": "Twenty donors' levels were 0.15 eV from measured ones on average, but the seven deeper than 0.1 eV were 0.4 off and the worst 1.4; formation energies were 0.5 eV off for Schottky and Frenkel pairs, nearly all in halides, and a like calculation of neutral oxygen vacancies was 0.8 eV off."}, "notes": ["Charges from +1 to −1 were calculated, in a supercell of 48 atoms whose images lie 10.8 Å apart. There, at one mean-value k-point, away from Γ, VASP relaxed ten defect structures with PBEsol, and then, with r²SCAN, the best at each charge that the defect held. A relaxation stops, often at its first step in the second functional, once it is predicted to gain under 4 meV more in the first or 8 meV in the second, and that gain is counted. One that runs out of steps may have up to 50 meV left. The size correction (after Kumagai and Oba) uses a static permittivity of 25.", "Br₂ is taken as no richer than at 1000 K and 1 bar, and all else is at 0 K.", "Only the nearest neighbours are listed, so longer bonds may be left out."], "caution": "Some of these results are doubtful; see the notes after them.", "structure": {"cell": {"a": 6.224}, "sites": [["Rh", "4a", 0.2539, 0.2539, 0.2539], ["Sb", "4a", 0.6271, 0.6271, 0.6271], ["Se", "4a", 0.8713, 0.8713, 0.8713]], "relaxed_in": "r²SCAN", "starting_structure": "a calculated one from the Materials Project"}, "values": {"host_band_gap_eV": 1.19, "stable_charges": [1, 0], "further_charges_may_be_stable": true, "transition_levels": [{"charges": "+1/0", "above_valence_band_eV": 1.14, "below_conduction_band_eV": 0.05, "kind": "shallow donor"}], "formation_energy_with_fermi_level_at_valence_band_top_eV": {"+1": 0.4, "0": 1.54}, "formation_energy_with_fermi_level_in_mid_gap_eV": 0.99, "growth_for_these_energies": {"favours_the_defect": "most", "chemical_potentials_from_elements_at_0_K_eV": {"Br": -1.08, "Se": -0.86}, "in_equilibrium_with": ["Br₂ gas at 1000 K and 1 bar", "solid RhSb from the Materials Project"]}}, "ground_state": {"method": "r²SCAN", "program": "our DFT code", "energy_above_hull_meV_per_atom": 0, "magnetic_order": "none"}, "notes_on_the_results": {"notes": ["Aligned by the mean electrostatic potential, HSE06's valence-band top lies 0.24 eV below r²SCAN's, and its conduction-band bottom 0.07 eV above r²SCAN's, whose gap is 0.89 eV with the supercell's settings. These values leave out spin–orbit coupling, which narrows the ground state's gap by 0.05 eV. Unless it is said below, a deep level stays put while those edges move, so its depth changes by that edge's shift.", "The level (+1/0) is shallow: no deeper state of its electron was found by a search that began in PBEsol, and a hydrogen-like model with a calculated band mass of 2.3 free-electron masses binds it by roughly 0.051 eV.", "At a charge of +1, it has 3 Rh at 2.62 Å and 1 Sb at 2.77 Å, where Se had 3 Rh at 2.57 Å and 1 Sb at 2.63 Å.", "This method can miss carriers that trap themselves on low-spin Co in its oxides, so it may miss one on Rh here, and a shallow level may in truth be deep. At a charge of −1 the extra electrons spread widely from each of the search's usual starting structures that settled in PBEsol, whose conduction band lies too low. So four distorted starting structures were relaxed again at a k-point where that band lies 0.12 eV higher. None gave a settled structure with those electrons localised in the gap. A DX centre isn't ruled out.", "The remaining notes are on the crystal's structure and ground state.", "Without spin–orbit coupling, a narrow gap in r²SCAN of a compound of Sb, Te, Hg or Tl can be too wide as well as too narrow."]}, "run_times": {"this_property": ["Our DFT code, HSE06 single point with band energies (12 atoms, 54 k-points, bands at 5 k-points): 1.7 min on 16 vCPUs (AMD EPYC).", "Our DFT code, HSE06 single point (12 atoms, 54 k-points): 33 s on 16 vCPUs (AMD EPYC).", "Our DFT code, r²SCAN single point with band energies (12 atoms, 5×5×5 k-mesh, bands at 4 k-points): 10 s on 4 vCPUs (AMD EPYC).", "Our DFT code, r²SCAN DFPT Γ-point phonons, permittivity and Born charges with their ground state (12 atoms, 5×5×5 k-mesh, further k-points of its own for the field's response): 73 s on 16 vCPUs (AMD EPYC).", "pydefect, finite-size charge corrections, 9 runs: 2 s each on 4 vCPUs (Intel Xeon), summing to 18 s.", "Its runs, timed or not, include those on the perfect crystal, and any on an element, but not those behind its hull of competing phases."]}}